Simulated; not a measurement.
{"formula": "Ag3Bi3ZrS8", "space_group": "R-3m", "property": "phonon spectrum", "method": {"name": "harmonic phonons by finite displacements in r²SCAN", "program": "Our DFT code for the forces and phonopy 4.13 for the interpolation, with our own scripts for the force constants and sums", "known_error": "In our tests of r²SCAN, 11 of 136 crystals with a measured structure had an imaginary mode, and in 7 crystals whose lowest mode was at 20i to 73i cm⁻¹, VASP's lay within 9 cm⁻¹ of it."}, "notes": ["The force constants are from frozen waves at 4 distinct wavevectors, on a superlattice that is at least 15 Å across.", "The LO–TO splitting is from Born charges and ε∞ found by perturbation theory in our DFT code with r²SCAN.", "The zone's boundary is listed only where a wave doubles the cell.", "The dispersion's lines are in the reciprocal axes of the conventional cell, and run from Γ up to the wave that doubles the primitive cell. A point with * is interpolated, which is least sure for the lowest branches, and can make a real mode imaginary. At ζ = 0 the longitudinal modes have their shift for that direction.", "A negative frequency is an imaginary one.", "Wavevectors q are in the reciprocal axes of the conventional cell.", "The vibrations are calculated without spin–orbit coupling, which can shift them with such heavy atoms.", "The remaining notes are on the crystal's structure and ground state.", "r²SCAN puts Cu's and Ag's filled d levels too high, so such a compound's gap is typically 0.6 to 1.1 eV too narrow, and can close.", "With spin–orbit coupling a gap in r²SCAN is usually too narrow, so it needn't be nearer the real one than the gap without."], "caution": "Some of these results are doubtful; see the notes after them.", "structure": {"cell": {"a": 7.983, "c": 18.95}, "sites": [["Ag", "9d", 0.5, 0, 0.5], ["Bi", "9e", 0.5, 0, 0], ["Zr", "3a", 0, 0, 0], ["S", "6c", 0, 0, 0.2462], ["S", "18h", 0.1545, 0.8455, 0.0785]], "relaxed_in": "r²SCAN", "starting_structure": "a calculated one from the Alexandria database"}, "values": {"has_imaginary_modes": true, "most_imaginary_frequency_cm-1": -11, "most_imaginary_at": "q = (0, 0, 3/2)", "highest_frequency_cm-1": 295, "optical_frequencies_at_gamma_cm-1": [22, 25, 25, 35, 47, 47, 48, 57, 57, 59, 59, 61, 61, 66, 78, 92, 92, 111, 126, 126, 143, 144, 144, 182, 182, 191, 191, 194, 196, 197, 203, 203, 210, 231, 231, 243, 248, 248, 260, 260, 260, 295], "frequencies_at_zone_boundary_cm-1": {"q = (0, 0, 3/2)": [-11, -11, 37, 40, 42, 46, 46, 49, 49, 54, 54, 61, 61, 63, 63, 65, 66, 66, 74, 81, 88, 88, 97, 108, 129, 129, 151, 196, 196, 211, 211, 211, 220, 220, 222, 229, 233, 233, 236, 236, 249, 255, 255, 275, 293], "q = (1/2, 0, 1/2)": [25, 27, 28, 34, 37, 39, 44, 46, 50, 52, 56, 56, 62, 62, 64, 66, 83, 87, 88, 88, 91, 101, 103, 110, 125, 131, 148, 198, 206, 208, 214, 215, 215, 217, 228, 231, 236, 238, 240, 243, 247, 248, 254, 274, 292], "q = (0, 1/2, 1)": [27, 34, 34, 35, 41, 41, 48, 52, 55, 55, 57, 58, 60, 73, 74, 76, 88, 94, 101, 105, 109, 117, 135, 138, 140, 163, 181, 186, 188, 193, 195, 203, 206, 213, 227, 228, 231, 238, 243, 248, 251, 251, 252, 255, 291]}, "dispersion_cm-1": {"(ζ, 0, 0)": {"ζ = 0": [0, 0, 0, 22, 25, 29, 35, 47, 48, 48, 57, 57, 59, 60, 61, 63, 66, 78, 92, 111, 123, 126, 143, 144, 144, 179, 182, 191, 191, 194, 196, 197, 203, 203, 210, 230, 231, 231, 243, 248, 260, 260, 260, 267, 295], "ζ = 3/4*": [31, 32, 35, 39, 40, 45, 49, 49, 53, 58, 58, 59, 61, 61, 66, 68, 78, 79, 82, 93, 99, 114, 122, 126, 149, 158, 159, 160, 168, 183, 209, 213, 217, 222, 227, 230, 235, 236, 238, 243, 251, 252, 258, 270, 293], "ζ = 3/2": [27, 34, 34, 35, 41, 41, 48, 52, 55, 55, 57, 58, 60, 73, 74, 76, 88, 94, 101, 105, 109, 117, 135, 138, 140, 163, 181, 186, 188, 193, 195, 203, 206, 213, 227, 228, 231, 238, 243, 248, 251, 251, 252, 255, 291]}, "(ζ, ζ, 0)": {"ζ = 0": [0, 0, 0, 22, 25, 29, 35, 47, 48, 48, 57, 57, 59, 60, 61, 63, 66, 78, 92, 111, 123, 126, 143, 144, 144, 179, 182, 191, 191, 194, 196, 197, 203, 203, 210, 230, 231, 231, 243, 248, 260, 260, 260, 267, 295], "ζ = 1/3*": [28, 29, 35, 38, 42, 46, 46, 49, 53, 56, 57, 57, 60, 66, 68, 70, 93, 93, 100, 105, 111, 112, 122, 126, 138, 158, 164, 166, 177, 186, 213, 214, 215, 215, 229, 235, 237, 241, 243, 243, 244, 249, 255, 263, 292], "ζ = 1/2": [27, 34, 34, 35, 41, 41, 48, 52, 55, 55, 57, 58, 60, 73, 74, 76, 88, 94, 101, 105, 109, 117, 135, 138, 140, 163, 181, 186, 188, 193, 195, 203, 206, 213, 227, 228, 231, 238, 243, 248, 251, 251, 252, 255, 291]}, "(0, 0, ζ)": {"ζ = 0": [0, 0, 0, 25, 25, 25, 35, 47, 47, 48, 57, 57, 59, 59, 61, 61, 66, 88, 92, 92, 112, 126, 126, 143, 144, 144, 182, 182, 191, 191, 194, 197, 203, 203, 209, 213, 231, 231, 248, 248, 260, 260, 260, 266, 295], "ζ = 3/4*": [8, 8, 32, 36, 37, 37, 42, 46, 48, 48, 57, 57, 58, 58, 60, 60, 72, 81, 81, 84, 107, 115, 115, 125, 128, 128, 170, 187, 187, 202, 202, 204, 212, 212, 216, 224, 232, 232, 242, 242, 253, 259, 259, 272, 294], "ζ = 3/2": [-11, -11, 37, 40, 42, 46, 46, 49, 49, 54, 54, 61, 61, 63, 63, 65, 66, 66, 74, 81, 88, 88, 97, 108, 129, 129, 151, 196, 196, 211, 211, 211, 220, 220, 222, 229, 233, 233, 236, 236, 249, 255, 255, 275, 293]}}, "density_of_states": {"bin_width_cm-1": 20, "percent_of_modes": [1, 10, 17, 10, 6, 7, 5, 4, 4, 4, 8, 10, 11, 2, 2], "percent_imaginary": "<0.1"}, "mean_frequency_cm-1": null, "zero_point_energy_meV_per_atom": null, "vibrational_entropy_J_per_K_mol_atoms": null, "isochoric_heat_capacity_J_per_K_mol_atoms": null}, "ground_state": {"method": "r²SCAN", "program": "our DFT code", "energy_above_hull_meV_per_atom": 24, "magnetic_order": "none"}, "notes_on_the_results": {"notes": ["There are imaginary modes at 1 of the 4 wavevectors that were calculated. The lowest calculated mode is 11i cm⁻¹ at q = (0, 0, 3/2). It has 60% of its kinetic energy on S, 30% on Bi and 11% on Zr, and moves the atoms mostly perpendicular to c. S moves furthest. So the crystal would probably distort at 0 K, unless zero-point motion prevents it. Heat can make such a structure stable, which harmonic phonons can't show.", "The optical frequencies at Γ are without the shift of the longitudinal modes, which takes none above the highest.", "The sums over the modes don't count as values, since they need every mode to be real. With every imaginary mode taken as a real one of the same size, the sums over the zone give a mean frequency of 138 cm⁻¹, a zero-point energy of 25.6 meV per atom, and at 298 K an entropy of 41.4 and a heat capacity of 23.8 J/(K·mol of atoms). The lowest gap in the spectrum runs from 275 to 291 cm⁻¹."]}, "run_times": {"this_property": ["Our DFT code, r²SCAN single point (15 atoms, 4×4×4 k-mesh): 14 s on 4 vCPUs (AMD EPYC).", "Our DFT code, r²SCAN single point, 49 runs: from 10 s (15 atoms, 4×4×4 k-mesh) to 29 s (30 atoms, 32 k-points) on 16 vCPUs (AMD EPYC), summing to 18 min.", "Our DFT code, r²SCAN DFPT permittivity and Born charges with their ground state (15 atoms, 50 k-points, 5×5×5 k-mesh for the density and further k-points of its own for the field's response): 77 s on 16 vCPUs (AMD EPYC).", "phonopy, phonon spectrum and thermal properties from given force constants (15 atoms): 2 s on 4 vCPUs (AMD EPYC).", "phonopy, phonon density of states from given force constants (15 atoms): 2 s on 4 vCPUs (AMD EPYC).", "phonopy, phonon dispersion from given force constants (15 atoms): 1 s on 4 vCPUs (AMD EPYC).", "Together these used 5.1 vCPU-hours."]}}